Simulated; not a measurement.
{"formula": "Ra2MnZrO6", "space_group": "Fm-3m", "property": "relaxed structure and formation energy", "method": {"name": "r²SCAN+U (U = 1.7 eV on Mn)", "program": "dft", "known_error": "On oxides and halides with a U in our tests, it missed measured formation enthalpies by 0.03 eV per atom and volumes by 1% on average."}, "notes": ["DFT took every step of the relaxation. No distortion of lower symmetry was looked for, except any that an order of spins or orbitals brings, so the crystal may be unstable against one.", "The values with spin–orbit coupling rest on a further run, with no atom moved and the spins started along c. All the others leave it out.", "The hull is built from a list of measured and predicted phases of these elements, in the same method. Most of those were relaxed by a learned potential and then loosely by DFT, which in a few left the potential's cell as it was.", "The energies of the metals with a U, and of O₂, F₂ and Cl₂, each have a shift that is fitted to measured formation enthalpies.", "The formation energy is relative to bcc Ra, Mn's fitted energy, ω-Zr (not its usual form) and O₂'s fitted energy.", "Our list of phases has no other structure of this formula, so none was compared.", "Nearly all the compounds of Ra from which the hull is built are copies of like elements' compounds, so a missing competing phase is likelier than usual.", "Radium has no stable isotope, so this crystal is radioactive.", "Its gap is called direct or indirect in the zone of the magnetic cell, which is twice as large as the crystal's primitive cell and folds its bands.", "In our tests on oxides, the gap in r²SCAN with a U missed measured ones by 0.5 eV on average, and was about as often too wide as too narrow.", "With spin–orbit coupling a gap in r²SCAN+U is usually too narrow, so it needn't be nearer the real one than the gap without.", "r²SCAN+U can choose the wrong magnetic order, or give one to a crystal that really has none."], "caution": "Some of these results are doubtful; see the notes after them.", "values": {"formation_energy_eV_per_atom": -2.967, "energy_above_hull_meV_per_atom": 81, "band_gap_eV": 2.09, "gap_is_direct": true, "least_direct_gap_eV": 2.09, "density_g_per_cm3": 8.39, "volume_Å3_per_atom": 13.74, "magnetic_order": "antiferromagnetic", "kind_of_order_is_decided_in_this_method": true, "net_moment_μB_per_formula_unit": 0.0, "formation_energy_with_spin_orbit_eV_per_atom": -2.966, "band_gap_with_spin_orbit_eV": 1.94, "dimensions_of_bonding": 3, "is_polar": false, "nearest_neighbours_Å": {"Mn–O": 1.97, "Zr–O": 2.13, "Ra–O": 2.9}, "neighbours": {"Ra": "12 O at 2.90 Å [RaO₁₂ cuboctahedron]", "Mn": "6 O at 1.97 Å [MnO₆ octahedron]", "Zr": "6 O at 2.13 Å [ZrO₆ octahedron]", "O": "1 Mn at 1.97 Å, 1 Zr at 2.13 Å (Mn–O–Zr 180°) and 4 Ra at 2.90 Å"}, "shortest_distances_of_other_pairs_Å": {"Ra–Mn": 3.55, "Ra–Zr": 3.55}, "lowest_mixture_of_other_formulas": [{"formula": "RaMnO3", "space_group": "P6_3/mmc", "share_of_atoms": 0.5, "formation_energy_eV_per_atom": -2.487, "structure_is_by_analogy": true}, {"formula": "RaZrO3", "space_group": "Pm-3m", "share_of_atoms": 0.5, "formation_energy_eV_per_atom": -3.608, "structure_is_by_analogy": true}], "energy_above_that_mixture_meV_per_atom": 81}, "structure": {"cell": {"a": 8.19}, "sites": [["Ra", "8c", 0.25, 0.25, 0.25], ["Mn", "4a", 0, 0, 0], ["Zr", "4b", 0.5, 0.5, 0.5], ["O", "24e", 0.2402, 0, 0]], "relaxed_in": "r²SCAN+U (U = 1.7 eV on Mn)", "before_relaxation": {"source": "a guess, made by putting other elements into a known structure and scaling its cell", "space_group": "Fm-3m", "cell": {"a": 8.211}, "sites": [["Ra", "8c", 0.25, 0.25, 0.25], ["Mn", "4a", 0, 0, 0], ["Zr", "4b", 0.5, 0.5, 0.5], ["O", "24e", 0.2398, 0, 0]]}}, "notes_on_the_results": {"notes": ["Through its 12 O, Ra shares faces with 6 Ra, 4 Mn and 4 Zr, and corners with 12 Ra. Through its 6 O, Mn shares faces with 8 Ra, and corners with 6 Zr. Through its 6 O, Zr shares faces with 8 Ra, and corners with 6 Mn.", "In rougher runs, whose k-points may differ, another magnetic order lies only 1.9 meV per Mn above the one that is given, and has a gap in r²SCAN+U that is about 0.5 eV narrower.", "Occupations of the d shells' natural orbitals, out of 1 for each spin, with U = 1.7 eV on Mn: Mn, majority 0.99 × 3, 0.49 × 2 and minority 0.30 × 2, 0.13 × 3."]}, "run_times": {"relaxation_and_ground_state": ["r²SCAN+U single point, 7 runs: from 5 s (10 atoms, 4×4×4 k-mesh, light settings) to 33 s (10 atoms, 8×8×8 k-mesh, spin-polarised) on 4 vCPUs (Intel Xeon), summing to 2.4 min.", "r²SCAN+U single point (20 atoms, 256 k-points, spin-polarised): 51 s on 16 vCPUs (Intel Xeon).", "r²SCAN+U relaxation (10 atoms, 4×4×4 k-mesh, spin-polarised, 4 steps): 22 s on 4 vCPUs (Intel Xeon).", "r²SCAN+U single point with band energies, 2 runs (20 atoms, 256 k-points, spin-polarised): 29 s (bands at 39 k-points) and 33 s (bands at 22 k-points) on 16 vCPUs (Intel Xeon).", "r²SCAN+U single point with band energies (20 atoms, 25 k-points, bands at 9 k-points, spin-polarised): 43 s on 4 vCPUs (Intel Xeon).", "r²SCAN+U+SOC single point with band energies, 2 runs (20 atoms, 25 k-points): 63 s (bands at 9 k-points) and 31 min (with a search for the band edges over many further k-points) on 16 vCPUs.", "Together these used 9.4 vCPU-hours."]}}